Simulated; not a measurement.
{"formula": "Sc2TeS2", "space_group": "Immm", "property": "point defect", "of": {"defect": "Sc vacancy"}, "method": {"name": "HSE06 supercell at one k-point, with the atoms held where r²SCAN+rVV10 left them after a search in PBEsol, and corrected for its size", "program": "VASP 6.6.1, with our DFT code for the band gap and the permittivities, and pydefect 0.10.1 for the correction", "known_error": "This sort of defect wasn't checked systematically, but donors' levels deeper than 0.1 eV were 0.3 eV from measured ones on average, and anion vacancies' 0.5 eV; it binds localised holes less deeply than our study in r²SCAN, by up to 2 eV in the widest gaps."}, "notes": ["Charges from +3 to −3 were calculated, in a supercell of 50 atoms whose images lie 10.9 Å apart. There, at one mean-value k-point, away from Γ, VASP relaxed 51 defect structures with PBEsol, and then, with r²SCAN+rVV10, the best at each charge that the defect held. A relaxation stops, often at its first step in the second functional, once it is predicted to gain under 4 meV more in the first or 8 meV in the second, and that gain is counted. One that runs out of steps may have up to 50 meV left. The size correction (after Kumagai and Oba) uses a static permittivity of 17 to 24 by axis.", "At a charge of −1 or above, the vacancy's holes can bond the anions around it in many ways. So further starting structures brought those anions together, or moved one towards the empty site. The most promising new structures, if any, were also relaxed in r²SCAN+rVV10, and count where it finds them clearly lower. A still lower one isn't ruled out.", "The remaining notes are on the crystal's structure and ground state.", "Without spin–orbit coupling, a narrow gap in r²SCAN+rVV10 of a compound of Sb, Te, Hg or Tl can be too wide as well as too narrow."], "caution": "Some of these results are doubtful; see the notes after them.", "structure": {"cell": {"a": 3.9, "b": 5.079, "c": 12.531}, "sites": [["Sc", "4i", 0, 0, 0.1707], ["Te", "2b", 0, 0.5, 0.5], ["S", "4j", 0.5, 0, 0.3044]], "relaxed_in": "r²SCAN+rVV10", "starting_structure": "a calculated one, made by putting other elements into a structure from the Materials Project or the Crystallography Open Database and relaxing it with the learned potential PET-OMat"}, "values": {"host_band_gap_eV": 1.53}, "ground_state": {"method": "r²SCAN+rVV10", "program": "our DFT code", "energy_above_hull_meV_per_atom": 25, "magnetic_order": "none"}, "notes_on_the_results": {"notes": ["VASP then ran HSE06 on six of the defect's structures and on the perfect cell, with the atoms held. Those are the states that were stable in r²SCAN or might become so, and the hybrid hasn't tested any other charge. The valence-band top is the perfect cell's highest level, moved by r²SCAN's step from its k-point to the true top, and the gap of 1.5 eV is HSE06's by our DFT code. These values leave out spin–orbit coupling, which narrows the ground state's gap by 0.08 eV.", "As the Fermi level rises through the gap, the defect's charge seems to go from +3 to +1, then −3. (+3/+1) isn't settled: at a charge of +2, its electron might trap itself in so polar a crystal, and no distortion that would trap it was calculated. Whatever that state's energy, the charges +3 and +1 cross 0.09 eV above the valence-band top and 1.44 eV below the conduction-band bottom. The charge of +1 may not be stable at all, since the state at a charge of +2 may lie lower. (+1/−3) isn't settled: at a charge of 0, its hole might trap itself in so polar a crystal, and no distortion that would trap it was calculated. The charge of +1 may not be stable at all, since the state at a charge of 0 may lie lower.", "Counting from the valence-band top, the study from r²SCAN+rVV10's energies, in the same gap, has (+1/−2) unsettled at 0.38 eV; (−2/−3) at 0.44 eV. That study's energy at a charge of −2 isn't plain r²SCAN's, whose self-interaction tends to spread a carrier. The trapped hole's energy is taken from its orbital, as calculated in the same structure without that carrier.", "At a charge of −3, its 4 nearest S (at first 2.57 Å away) move by up to 0.2 Å outwards, and its 2 nearest Te (at first 2.89 Å away) move about 0.05 Å inwards. At a charge of +1, one Te atom nearby moves 2.3 Å, into the empty site, and then has 3 S at 2.61 to 2.69 Å and 1 Te at 2.96 Å. At a charge of +3, one Te atom nearby moves 2.9 Å, into the empty site, and then has 4 S at 2.43 to 2.69 Å and 1 Te at 2.90 Å.", "With self-interaction taken out, the study in r²SCAN traps a hole 0.44 eV from the valence-band top, at a charge of −2. Methods can differ by half an eV or more on such a carrier, even on one structure.", "These further numbers aren't settled. By HSE06's own states, at +3, +1, −1, −2 and −3, (+1/−3) lies 0.56 eV above the valence-band top.", "At a charge of +1 and +3 it has in effect become Te on Sc's site beside a vacancy of Te. No barrier to that change was calculated, so a plain vacancy may persist, with other levels. Only the nearest neighbours are listed, so longer bonds may be left out."]}, "run_times": {"this_property": ["Our DFT code, r²SCAN single point, 2 runs (5 atoms): 5 s (72 k-points) and 12 s (320 k-points) on 4 vCPUs (AMD EPYC).", "Our DFT code, r²SCAN single point with band energies, 3 runs (5 atoms, 72 k-points): from 7 s (bands at 12 k-points) to 46 s (bands at 109 k-points) on 4 vCPUs, summing to 61 s.", "Our DFT code, HSE06 single point with band energies (5 atoms, 144 k-points, bands at 6 k-points): 1.8 min on 16 vCPUs (Intel Xeon).", "Our DFT code, r²SCAN single point with band energies (5 atoms, 243 k-points, bands at 4 k-points): 4 s on 4 vCPUs (AMD EPYC 9R45).", "Our DFT code, r²SCAN DFPT Γ-point phonons, permittivity and Born charges with their ground state (5 atoms, 144 k-points, 576-point k-mesh for the density and further k-points of its own for the field's response): 1.9 min on 4 vCPUs (Intel Xeon Platinum 8375C).", "pydefect, finite-size charge corrections, 70 runs: 2 to 6 s each on 4 vCPUs, summing to 3.4 min.", "Its runs, timed or not, include those on the perfect crystal, and the semilocal search for the defect's structures."]}}